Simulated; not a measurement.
{"formula": "Pd2Pt3Cu2", "space_group": "C2/m", "property": "electric field gradients and quadrupole couplings", "method": {"name": "r²SCAN", "program": "our DFT code", "known_error": "These runs use's own PAW data, which differ from the ground state's."}, "notes": ["The gradients are for atoms at rest. Vzz is the tensor's principal value of largest size. A coupling is the size of eQVzz/h, for the isotope's tabulated quadrupole moment Q (Stone, IAEA, INDC(NDS)-0833, 2021). A site's number counts its element's sites in the structure's order.", "Spin–orbit coupling is left out, which can move the gradients at and beside Pt. In our tests it moved some heavy elements' by next to nothing, and Bi's in Bi₂Se₃ by over half."], "caution": "Some of these results are doubtful; see the notes after them.", "structure": {"cell": {"a": 11.679, "b": 2.731, "c": 6.679, "beta": 111.27}, "sites": [["Pd", "4i", 0.1339, 0, 0.4325], ["Pt", "2a", 0, 0, 0], ["Pt", "4i", 0.2843, 0, 0.8533], ["Cu", "4i", 0.4267, 0, 0.2824]], "relaxed_in": "r²SCAN", "starting_structure": "a calculated one from the Alexandria database"}, "values": {"sites": {"Pd": {"Vzz_1e21_V_per_m2": -1.36, "asymmetry": 0.49, "isotope": "105Pd", "quadrupole_coupling_size_MHz": 21.7, "highest_NQR_line_MHz": 6.24}, "Pt1": {"Vzz_1e21_V_per_m2": -2.56, "asymmetry": 0.73, "Vzz_axis": "along c"}, "Pt2": {"Vzz_1e21_V_per_m2": -1.92, "asymmetry": 0.21, "Vzz_axis": "at 73° to its shortest bond (to Cu)"}, "Cu": {"Vzz_1e21_V_per_m2": -0.82, "asymmetry": 0.71, "isotope": "63Cu", "quadrupole_coupling_size_MHz": 4.38, "highest_NQR_line_MHz": 2.37}}}, "ground_state": {"method": "r²SCAN", "program": "our DFT code", "energy_above_hull_meV_per_atom": 20, "magnetic_order": "none"}, "notes_on_the_results": {"notes": ["At Pt1, a coarser mesh of k-points changes the gradient by 6%.", "By Löwdin's projections in our DFT code, Pt1's d orbitals hold 9.02 electrons, and dxy + dx²−y² − (dxz + dyz)/2 − dz² is −0.19, with z along the axis of Vzz; Pt2's d orbitals hold 9.00 electrons, and dxy + dx²−y² − (dxz + dyz)/2 − dz² is −0.08, with z along the axis of Vzz. These counts move charge from anions to cations, so they compare only between sites with like neighbours, and to about 0.03 electron. A positive imbalance makes Vzz more positive, but uneven p orbitals, which aren't counted, often outweigh it.", "The gradient at Pd, Pt1 and Pt2 is what is left of large parts that cancel. In our repeats of gradients over 0.3 × 10²¹ V/m² that passed our other checks, our DFT code's and VASP's sizes differed by over a quarter at 3 of 36 sites of Pd.", "At Pd and Cu, a coarser mesh of k-points may change the gradient by up to a quarter, or by 0.04 × 10²¹ V/m² where it is small.", "We haven't compared a gradient at Pt1 and Pt2 with measurement, so the known error doesn't cover it."]}, "run_times": {"this_property": ["Our DFT code, r²SCAN single point with electric field gradients (7 atoms, 3,960 k-points): 28 s on 16 vCPUs (Intel Xeon).", "Our DFT code, r²SCAN single point with electric field gradients on a coarser k-mesh as a check (7 atoms, 1,920 k-points): 43 s on 4 vCPUs (Intel Xeon).", "Our DFT code, r²SCAN single point (7 atoms, 864 k-points): 49 s on 4 vCPUs (AMD EPYC).", "Together these used 14 vCPU-minutes."]}}